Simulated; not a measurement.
{"formula": "C15H13ClNO2PSe", "space_group": "P-1", "property": "spin–orbit splittings at the band edges", "method": {"name": "r²SCAN with spin–orbit coupling", "program": "dft", "known_error": "In our tests on 11 semiconductors with no atom heavier than tellurium, r²SCAN's split-off energies were typically 5% under the measured ones (in Carrier and Wei, arXiv:cond-mat/0403409), while its gaps are usually too narrow, and its spin splittings have had only one test against measurement (Sakano et al., arXiv:1205.3005)."}, "notes": ["The bands, and so the gap, were made self-consistent with spin–orbit coupling, with no atom moved.", "The crystal has an inversion, which with time reversal keeps every level twofold, so no band's spins are split.", "The remaining notes are on the crystal's structure and ground state.", "In a crystal of molecules, the gap in r²SCAN+rVV10 was typically 35 to 45% narrower than by G₀W₀ in our tests."], "caution": "Some of these results are doubtful; see the notes after them.", "values": {"r²SCAN_gap_without_the_coupling_eV": 3.09, "r²SCAN_gap_with_the_coupling_eV": 3.06, "valence_top_at": "Γ", "conduction_bottom_at": "Γ", "valence_spin_splitting_meV": 0, "valence_spin_splitting_coefficient_α_eV_Å": 0, "conduction_spin_splitting_meV": 0, "conduction_spin_splitting_coefficient_α_eV_Å": 0}, "structure": {"cell": {"a": 8.323, "b": 9.845, "c": 9.722, "alpha": 80.27, "beta": 75.79, "gamma": 76.7}, "sites": [["C", "2i", 0.0365, 0.0182, 0.2734], ["C", "2i", 0.017, 0.1449, 0.8609], ["C", "2i", 0.0889, 0.9354, 0.1617], ["C", "2i", 0.0983, 0.4805, 0.7315], ["C", "2i", 0.121, 0.9809, 0.6351], ["C", "2i", 0.1763, 0.1426, 0.7694], ["C", "2i", 0.1908, 0.5808, 0.6218], ["C", "2i", 0.2145, 0.4758, 0.9384], ["C", "2i", 0.2275, 0.0619, 0.6555], ["C", "2i", 0.3113, 0.3976, 0.0451], ["C", "2i", 0.3438, 0.4707, 0.1437], ["C", "2i", 0.3626, 0.2515, 0.0576], ["C", "2i", 0.4232, 0.3992, 0.2515], ["C", "2i", 0.4415, 0.1783, 0.1659], ["C", "2i", 0.471, 0.253, 0.263], ["H", "2i", 0.0238, 0.7907, 0.052], ["H", "2i", -0.016, 0.5399, 0.7926], ["H", "2i", 0.0624, 0.4061, 0.6793], ["H", "2i", 0.1191, 0.0816, 0.2905], ["H", "2i", 0.1598, 0.9183, 0.5467], ["H", "2i", 0.2123, 0.9339, 0.0914], ["H", "2i", 0.2311, 0.6536, 0.6727], ["H", "2i", 0.2977, 0.5261, 0.5487], ["H", "2i", 0.3038, 0.5842, 0.134], ["H", "2i", 0.35, 0.0633, 0.5842], ["H", "2i", 0.4479, 0.4575, 0.3267], ["H", "2i", 0.476, 0.0647, 0.1737], ["H", "2i", 0.4683, 0.8028, 0.6514], ["P", "2i", 0.3154, 0.2398, 0.8041], ["O", "2i", 0.1446, 0.5992, 0.9423], ["O", "2i", 0.3287, 0.1739, 0.9665], ["N", "2i", 0.2007, 0.4024, 0.8332], ["Se", "2i", 0.4523, 0.7647, 0.3381], ["Cl", "2i", 0.0459, 0.6849, 0.517]], "relaxed_in": "r²SCAN+rVV10", "starting_structure": "a measured one from the Crystallography Open Database"}, "ground_state": {"method": "r²SCAN+rVV10", "program": "dft", "energy_above_hull_meV_per_atom": 228, "magnetic_order": "none"}, "notes_on_the_results": {"notes": ["Without the coupling, the valence edge at Γ has three levels within 207 meV. With it, the second pair of levels there lies 98 meV lower than the first, and the third 265 meV lower. The closest fit to one threefold level has a split-off energy of 159 meV. That doesn't count as a value, since without the coupling another level lies only 13 meV beyond them, and may be among those pairs.", "Without the coupling, the conduction edge isn't a threefold level that lies clear of the other bands, so it gets no split-off energy.", "The remaining notes are on the crystal's structure and ground state.", "Its volume ends 6% smaller than in the measured structure from which it began. The calculation leaves out thermal and zero-point expansion."]}, "run_times": {"this_property": ["r²SCAN single point, 2 runs (68 atoms): 11 s (12 k-points) and 34 s (60 k-points) on 16 vCPUs (Intel Xeon).", "r²SCAN single point with band energies, 2 runs (68 atoms, 12 k-points): 14 s (bands at 7 k-points) and 45 s (bands at 68 k-points) on 16 vCPUs (Intel Xeon).", "r²SCAN+SOC single point with band energies (68 atoms, 12 k-points, with a search for the band edges over many further k-points): 54 s on 16 vCPUs (Intel Xeon).", "Together these used 42 vCPU-minutes."]}}